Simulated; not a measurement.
{"formula": "Cu2InAlTe4", "space_group": "I-42m", "property": "point defect", "of": {"defect": "Al on In's site"}, "method": {"name": "HSE06 supercell at one k-point, with the atoms held where r²SCAN+rVV10 left them after a search in PBEsol, and corrected for its size", "program": "VASP 6.6.1, with our DFT code for the band gap and the permittivities, and pydefect 0.10.1 for the correction"}, "notes": ["Charges from +2 to −2 were calculated, in a supercell of 48 atoms whose images lie 11.4 Å apart. There, at one mean-value k-point, away from Γ, VASP relaxed 14 defect structures with PBEsol, and then, with r²SCAN+rVV10, the best at each charge that the defect held. A relaxation stops, often at its first step in the second functional, once it is predicted to gain under 4 meV more in the first or 8 meV in the second, and that gain is counted. One that runs out of steps may have up to 50 meV left. The size correction (after Kumagai and Oba) uses a static permittivity of 11.5 to 12.0 by axis.", "An electron that might trap itself beside it wasn't sought. Only the nearest neighbours are listed, so longer bonds may be left out.", "The remaining notes are on the crystal's structure and ground state.", "r²SCAN+rVV10 puts Cu's and Ag's filled d levels too high, so such a compound's gap is typically 0.6 to 1.1 eV too narrow, and can close.", "With spin–orbit coupling a gap in r²SCAN+rVV10 is usually too narrow, so it needn't be nearer the real one than the gap without."], "structure": {"cell": {"a": 6.1, "c": 12.197}, "sites": [["Cu", "4d", 0, 0.5, 0.25], ["In", "2a", 0, 0, 0], ["Al", "2b", 0, 0, 0.5], ["Te", "8i", 0.2372, 0.2372, 0.3638]], "relaxed_in": "r²SCAN+rVV10", "starting_structure": "a calculated one from the Alexandria database"}, "values": {"host_band_gap_eV": 1.19, "stable_charges": [0], "transition_levels": []}, "ground_state": {"method": "r²SCAN+rVV10", "program": "our DFT code", "energy_above_hull_meV_per_atom": 3, "magnetic_order": "none"}, "notes_on_the_results": {"notes": ["VASP then ran HSE06 on one of the defect's structures and on the perfect cell, with the atoms held. Those are the states that were stable in r²SCAN or might become so, and the hybrid hasn't tested any other charge. The valence-band top is the perfect cell's highest level, moved by r²SCAN's step from its k-point to the true top, and the gap of 1.2 eV is HSE06's by our DFT code. These values leave out spin–orbit coupling, which narrows the ground state's gap by 0.16 eV.", "The defect is neutral at every Fermi level, with no level found in the gap. No positive state was found to be stable in the gap. No negative state was found to be stable in the gap.", "Counting from the valence-band top, the study from r²SCAN+rVV10's energies, in the same gap, has no level in the gap.", "At a charge of 0, it has 4 Te at 2.65 Å, where In had 4 Te at 2.81 Å."], "on_the_method": {"known_error": "This sort of defect wasn't checked systematically, but donors' levels deeper than 0.1 eV were 0.3 eV from measured ones on average, and anion vacancies' 0.5 eV."}}, "run_times": {"this_property": ["Our DFT code, r²SCAN single point, 2 runs (8 atoms): 9 s (75 k-points) and 13 s (200 k-points) on 4 vCPUs (AMD EPYC).", "Our DFT code, r²SCAN single point with band energies, 3 runs (8 atoms): from 9 s (5×5×5 k-mesh, bands at 7 k-points) to 28 s (5×5×5 k-mesh, bands at 70 k-points) on 4 vCPUs, summing to 46 s.", "Our DFT code, HSE06 single point with band energies (8 atoms, 75 k-points, bands at 2 k-points): 67 s on 16 vCPUs (AMD EPYC).", "Our DFT code, r²SCAN DFPT Γ-point phonons, permittivity and Born charges with their ground state (8 atoms, 200 k-points, further k-points of its own for the field's response): 75 s on 16 vCPUs (AMD EPYC).", "pydefect, finite-size charge corrections, 11 runs: 2 to 3 s each on 4 vCPUs (AMD EPYC), summing to 29 s.", "Its runs, timed or not, include those on the perfect crystal, and the semilocal search for the defect's structures."]}}